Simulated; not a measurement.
{"formula": "MgZnPdO4", "space_group": "Imma", "property": "elastic stiffness", "method": {"name": "r²SCAN, from the stresses under strains of about 1% with the atoms relaxed, at 0 K", "program": "dft", "known_error": "In our tests of r²SCAN on semiconductors and insulators without moments, the bulk modulus was typically 6% from the measured one (167 crystals), and the shear modulus 4%, mostly too high (57)."}, "notes": ["The constants are the independent ones, in Voigt's notation, with x along a and y in the plane of a and b.", "The first three moduli are a polycrystal's, as Hill's means of Reuss's and Voigt's bounds, and they give the sound speeds and the Debye temperature. The hydrostatic bulk modulus is a single crystal's, in the limit of zero pressure. The minimum conductivity is Cahill's estimate of what vibrations alone would carry in the same solid fully disordered, at high temperature, and isn't the crystal's.", "An elastically stable crystal can still have unstable vibrations.", "The remaining notes are on the crystal's structure and ground state.", "The gap of an oxide of Zn, Cd, In or tetravalent Sn in r²SCAN is often half the real one."], "structure": {"cell": {"a": 5.909, "b": 6.044, "c": 8.466}, "sites": [["Mg", "4c", 0.25, 0.25, 0.25], ["Zn", "4e", 0, 0.25, 0.6468], ["Pd", "4a", 0, 0, 0], ["O", "8h", 0, 0.0209, 0.2368], ["O", "8i", 0.2274, 0.25, 0.0026]], "relaxed_in": "r²SCAN", "starting_structure": "a calculated one from the Alexandria database"}, "values": {"bulk_modulus_GPa": 161, "shear_modulus_GPa": 66.8, "young_modulus_GPa": 176, "poisson_ratio": 0.32, "elastically_stable": true, "elastic_constants_GPa": {"C11": 235, "C12": 91.4, "C13": 122, "C22": 317, "C23": 132, "C33": 217, "C44": 83.3, "C55": 70.0, "C66": 51.3}, "density_g_per_cm3": 5.71, "hydrostatic_bulk_modulus_GPa": 159, "bulk_modulus_bounds_GPa": [159, 162], "shear_modulus_bounds_GPa": [64.4, 69.2], "universal_anisotropy_index": 0.4, "bulk_over_shear_modulus": 2.4, "young_moduli_along_x_y_z_GPa": [166, 235, 129], "linear_compressibilities_along_x_y_z_per_TPa": [2.47, 1.48, 2.33], "longitudinal_sound_speed_km_per_s": 6.61, "transverse_sound_speed_km_per_s": 3.42, "mean_sound_speed_km_per_s": 3.83, "debye_temperature_K": 516, "minimum_lattice_thermal_conductivity_W_per_m_K": 1.5}, "ground_state": {"method": "r²SCAN", "program": "dft", "energy_above_hull_meV_per_atom": 0, "magnetic_order": "none"}, "run_times": {"this_property": ["r²SCAN relaxation in a fixed cell for the elastic constants, 7 runs (14 atoms, 5×5×5 k-mesh): from 8 s (1 step) to 16 s (4 steps) on 16 vCPUs (AMD EPYC), summing to 81 s."]}}